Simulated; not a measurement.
{"formula": "Ir2SnP", "space_group": "P2_1/c", "property": "relaxed structure and formation energy", "method": {"name": "r²SCAN", "program": "our DFT code", "known_error": "On compounds other than oxides and halides in our tests, it missed measured formation enthalpies by 0.06 eV per atom and volumes by 1.6% on average. Its competing phases and elements may have used any of our builds. Put on one zero, their energies agreed within 0.13 meV per atom in nine of ten, but about one magnetic run in fifty ended in another state."}, "notes": ["A learned potential took the relaxation's first steps, and DFT finished it. No distortion of lower symmetry was looked for, except any that an order of spins or orbitals brings, so the crystal may be unstable against one.", "The values with spin–orbit coupling rest on a further run, with no atom moved. All the others leave it out. In our tests on six compounds, our DFT code and VASP differed by 0.01 eV per atom on average in the coupling's effect on the formation energy.", "The hull is built from a list of measured and predicted phases of these elements, in the same method. Most of those were relaxed by a learned potential and then loosely by DFT, which in a few left the potential's cell as it was.", "In our tests the cohesive energies of 22 transition metals missed by 0.4 eV per atom on average, and a compound carries its elements' errors in proportion.", "A label such as Ir1 counts that element's sites, in the structure's order.", "The formation energy is relative to fcc Ir, grey Sn and black P (measured enthalpies usually start from red P or else from white P, which lies higher).", "r²SCAN puts grey tin, the reference for Sn, about 0.1 eV per atom too far below white tin, the metal (against the real difference in Mehl et al., arXiv:2010.07168). So a metal's formation energy can be about 0.1 eV too high for each Sn atom, as our fit to measured intermetallics also finds, with a wide scatter. That changes its energy above the hull only where elemental Sn is a competing phase."], "caution": "Some of these results are doubtful; see the notes after them.", "values": {"formation_energy_eV_per_atom": -0.451, "energy_above_hull_meV_per_atom": 2, "cohesive_energy_eV_per_atom": 5.67, "band_gap_eV": 0.0, "states_at_fermi_level_per_eV_per_atom": 0.03, "unenhanced_sommerfeld_coefficient_mJ_per_K2_per_mol_of_atoms": 0.06, "density_g_per_cm3": 13.12, "volume_Å3_per_atom": 16.9, "magnetic_order": "none", "formation_energy_with_spin_orbit_eV_per_atom": -0.42, "band_gap_with_spin_orbit_eV": 0.0, "states_at_fermi_level_with_spin_orbit_per_eV_per_atom": 0.03, "dimensions_of_bonding": 3, "is_polar": false, "nearest_neighbours_Å": {"Ir–P": 2.25, "Ir–Sn": 2.67}, "neighbours": {"Ir1": "4 P (3 at 2.25 to 2.49 and 1 at 3.09 Å), 2 Sn at 2.67 and 2.95 Å and 4 Ir (1 at 2.87, 2 at 2.91 and 1 at 3.08 Å)", "Ir2": "2 P at 2.28 and 2.40 Å (96° apart), 4 Sn (1 at 2.68, 1 at 2.73 and 2 at 2.80 Å) and 3 Ir (2 at 2.81 and 1 at 3.08 Å)", "Sn": "6 Ir at 2.67 to 2.95 Å, 3 Sn (1 at 3.28 and 2 at 3.41 Å) and 1 P at 3.29 Å [2 more P at 3.64 to 3.70 Å]", "P": "6 Ir (5 at 2.25 to 2.49 and 1 at 3.09 Å) and 1 Sn at 3.29 Å"}, "lowest_mixture_of_other_formulas": [{"formula": "Ir2P", "space_group": "Fm-3m", "share_of_atoms": 0.5, "formation_energy_eV_per_atom": -0.475, "structure_is_from": "the Materials Project"}, {"formula": "IrSn2", "space_group": "Fm-3m", "share_of_atoms": 0.375, "formation_energy_eV_per_atom": -0.298, "structure_is_from": "the Materials Project"}, {"formula": "IrP2", "space_group": "P2_1/c", "share_of_atoms": 0.125, "formation_energy_eV_per_atom": -0.829, "structure_is_from": "the Materials Project"}], "energy_above_that_mixture_meV_per_atom": 2}, "structure": {"cell": {"a": 7.339, "b": 6.603, "c": 5.58, "beta": 91.08}, "sites": [["Ir", "4e", 0.0888, 0.1882, 0.5574], ["Ir", "4e", 0.3282, 0.7216, -0.0054], ["Sn", "4e", 0.3778, 0.1009, 0.2123], ["P", "4e", 0.1179, 0.5931, 0.2827]], "relaxed_in": "r²SCAN", "before_relaxation": {"source": "a guess, made by putting other elements into another crystal's structure, and relaxing or resizing it with learned potentials", "space_group": "P2_1/c", "cell": {"a": 7.373, "b": 6.387, "c": 5.546, "beta": 90.09}, "sites": [["Ir", "4e", 0.0885, 0.217, 0.4846], ["Ir", "4e", 0.3138, 0.722, 0.015], ["Sn", "4e", 0.3875, 0.1016, 0.2183], ["P", "4e", 0.1181, 0.561, 0.2981]]}}, "notes_on_the_results": {"notes": ["The states at the Fermi level are averaged over about 0.1 eV. Its bands overlap so little that this average may be what gives it most of them, so they and the Sommerfeld coefficient are only rough.", "The crystal's relaxation moved far from the starting structure.", "Through its 4 P, Ir1 shares edges with 5 Ir, and corners with 10 Ir (Ir–P–Ir 88 to 142°). Through its 2 P, Ir2 shares an edge with 1 Ir, and corners with 8 Ir (Ir–P–Ir 74 to 142°). That count leaves out Sn.", "Another structure of this formula, one built by analogy with a form of Rh₂SnP, in space group P2_1/c too but with its atoms arranged differently, lies 6 meV per atom above the crystal.", "No lower state came from starting with parallel spins.", "It has no gap, as the valence and conduction bands overlap, by at least 0.05 eV.", "With spin–orbit coupling any gap is at most 0.02 eV.", "Its bands, in r²SCAN, touch or overlap only slightly, and that functional can close a real gap."]}, "run_times": {"relaxation_and_ground_state": ["The learned potential PET-MAD, first guess at the structure, which DFT may not use (16 atoms): 14 s on 4 vCPUs (Intel Xeon).", "Our DFT code, r²SCAN single point, 2 runs (16 atoms): 17 s (120 k-points, light settings) and 27 s (36 k-points, spin-polarised) on 4 vCPUs (Intel Xeon).", "Our DFT code, r²SCAN single point, 3 runs (16 atoms): from 8 s (120 k-points, spin-polarised, light settings) to 13 s (336 k-points) on 16 vCPUs (AMD EPYC), summing to 33 s.", "Our DFT code, r²SCAN relaxation (16 atoms, 144 k-points, 16 steps): 62 s on 16 vCPUs (AMD EPYC).", "Our DFT code, r²SCAN single point with band energies, 3 runs (16 atoms, 160 k-points): from 10 s (bands at 10 k-points) to 24 s (bands at 265 k-points) on 16 vCPUs, summing to 48 s.", "Our DFT code, r²SCAN single point with density of states (16 atoms, 72 k-points, 576-point k-mesh for the density of states): 38 s on 16 vCPUs (Intel Xeon).", "Our DFT code, r²SCAN+SOC single point with density of states (16 atoms, 72 k-points, 576-point k-mesh for the density of states): 6.6 min on 16 vCPUs (AMD EPYC).", "Our DFT code, r²SCAN+SOC single point with band energies (16 atoms, 72 k-points, bands at 14 k-points): 26 s on 16 vCPUs (AMD EPYC).", "Together these used 2.7 vCPU-hours."]}}